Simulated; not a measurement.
{"reaction": "Pt(PMe3)3 → Pt(PMe3)2 + PMe3", "what": "Loss of PMe3 from tris(trimethylphosphine)platinum as a neutral molecule, in the gas", "ligands": {"PMe3": "trimethylphosphine"}, "about": "Each species is calculated as one uncharged molecule in vacuum, in its lowest form found, whatever its form in a real solid, liquid or vapour. Molecules are chosen to fill series, and some have never been made.", "series": ["Loss of PMe3 from M(PMe3)3 as a neutral molecule, in the gas", "Loss of L from PtL3 as a neutral molecule, in the gas", "Loss of PMe3 from Pt(PMe3)ₙ as a neutral molecule, in the gas"], "method": {"program": "The DFT code, in Gaussian basis sets, with all electrons and scalar relativity (X2C).", "structures": "Shapes, conformers and spins were searched with the learned potential OrbMol-v2. The lowest few of each spin were then relaxed in PBE0-D3(BJ), which also gave the harmonic vibrations. That used x2c-TZVPPall on C and H, and the energies' basis on other atoms.", "energies": "Single points on those structures, each with a search for lower electronic states, in x2c-TZVPPall (quadruple zeta from K on) with added diffuse functions, and with no counterpoise correction. Open shells are unrestricted, and so is a singlet where that lowers it. Each species has the spin that is lowest in ωB97M-V, which is the main method. ωB97M(2) is a double hybrid.", "CCSD(T)": "On restricted Hartree–Fock orbitals, in x2c-TZVPPall, plus MP2's change on going to x2c-QZVPPall with added diffuse functions. Hf to Hg instead have cc-pwCVTZ-PP and cc-pwCVQZ-PP, with core potentials. The valence is correlated, with any shells just under it, and the rest is frozen. It isn't extrapolated to a complete basis.", "thermal_terms": "An ideal gas at 1 bar, of rigid rotors with PBE0-D3(BJ)'s unscaled harmonic vibrations. The entropy of modes under about 100 cm⁻¹ is damped by Grimme's formula. Only one conformer counts, so entropies and free energies of floppy molecules are rough. All the methods share these terms, and the spin–orbit shift.", "charges_and_bond_orders": "Intrinsic charges and spin populations come from the DFT code's own form of intrinsic atomic orbitals, and bond orders are Wiberg–Mayer indices in similar orbitals.", "spin_orbit_coupling": "Its shift is that of self-consistent two-component PBE0, in a triple-zeta basis with spin–orbit core potentials on heavy atoms. A light degenerate radical has its first-order lowering instead, and a free F, Cl or Br atom has its hydride's shift plus that lowering (an atom's from the DFT code's built-in PBE atom)."}, "check_against_measurements": "This reaction counts as unchecked, as the check had too few cases like it. On 25 measured binding enthalpies of neutral ligands (mostly CO on transition metals, and amines and ethers on group 13), ωB97M-V is off by a mean of 13 kJ/mol (12%), and misses the marks that were set beforehand.", "check_of_the_search": "Of 139 random reactions that were searched again, with 2.5 times the effort and other random starts, 0 of 263 species and 2 of 32 saddles came out over 4 kJ/mol lower. The largest fall in a barrier was 41 kJ/mol (13%). The reaction enthalpies moved by a mean of 0.1 kJ/mol (0.04%). That leaves out 1 whose repeat hadn't ended.", "products_less_reactants": {"enthalpy_at_298_K_kJ_per_mol": {"ωB97M-V": 100.4, "PBE0-D3(BJ)": 107.6, "r²SCAN-D4": 104.0, "ωB97M(2)": 104.3, "CCSD(T)": 89.7}, "agreement": "The 5 values agree on its sign. They span 18 kJ/mol, or 18% of ωB97M-V's.", "its_parts_kJ_per_mol": {"ωB97M-V electronic energy": 100.0, "spin–orbit shift": 4.3, "PBE0-D3(BJ) zero-point energy": -2.4, "heating to 298 K": -1.5}, "PBE0-D3(BJ)_entropy_at_298_K_J_per_mol_K": 154, "ωB97M-V_Gibbs_energy_at_1_bar_kJ_per_mol": {"298 K": 54, "500 K": 20, "700 K": -13}, "D3(BJ)_dispersion's_part_of_PBE0's_value_kJ_per_mol": 32.5}, "the_broken_bond_in_PBE0-D3(BJ)": {"ligand": "PMe3", "distances_Å": {"Pt–P": 2.251}, "bond_order": 0.55, "relaxed_force_constant_N_per_m": 186, "ligand's_intrinsic_charge_e": 0.05, "ligand's_Bader_charge_e": 0.18, "electronic_energy_to_part_the_unrelaxed_fragments_kJ_per_mol": 194, "their_relaxation_afterwards_kJ_per_mol": {"the rest": -87, "the ligand": -1}}, "ceilings_on_the_rate": {"method": "A rough ceiling, as no path was searched: the equilibrium constant, times the rate at which the two products would rejoin if every collision of hard spheres 5 Å across did so, and at most kT/h. A barrier to rejoining, a change of spin or the need to line up makes the real rate lower, perhaps by powers of ten. It's the forward rate alone, in the high-pressure limit, so a small molecule at a reactor's pressure can be far slower, and a surface far faster. The rates aren't checked against measurements, and an error of 10 kJ/mol changes one 8-fold at 300 °C. The methods share their entropies, whose error can be tenfold too, and isn't in the spread.", "200 °C": {"log10_of_the_rate_per_s": {"ωB97M-V": 6.9, "PBE0-D3(BJ)": 6.1, "r²SCAN-D4": 6.5, "ωB97M(2)": 6.5, "CCSD(T)": 8.1}, "spread_across_methods_in_powers_of_ten": 2.0, "in_ωB97M-V": {"set_by": "the products' parting", "ΔH_kJ_per_mol": 98, "log10_of_the_prefactor_of_exp(−ΔH/RT)_per_s": 17.7}}, "300 °C": {"log10_of_the_rate_per_s": {"ωB97M-V": 8.9, "PBE0-D3(BJ)": 8.2, "r²SCAN-D4": 8.6, "ωB97M(2)": 8.5, "CCSD(T)": 9.9}, "spread_across_methods_in_powers_of_ten": 1.6, "in_ωB97M-V": {"set_by": "the products' parting", "ΔH_kJ_per_mol": 96, "log10_of_the_prefactor_of_exp(−ΔH/RT)_per_s": 17.6}}, "400 °C": {"log10_of_the_rate_per_s": {"ωB97M-V": 10.3, "PBE0-D3(BJ)": 9.7, "r²SCAN-D4": 10.0, "ωB97M(2)": 10.0, "CCSD(T)": 11.1}, "spread_across_methods_in_powers_of_ten": 1.4, "in_ωB97M-V": {"set_by": "the products' parting", "ΔH_kJ_per_mol": 94, "log10_of_the_prefactor_of_exp(−ΔH/RT)_per_s": 17.6}}}, "species": [{"species": "Pt(PMe3)3", "name": "tris(trimethylphosphine)platinum", "formula": "C9H27P3Pt", "spin": "singlet", "starts_relaxed": {"by the learned potential": 32, "by DFT, until clearly higher": 2}, "in_PBE0-D3(BJ)": {"bonds_to_the_centre": [{"ligand": "PMe3", "count": 3, "distances_Å": {"Pt–P": 2.251}, "bond_order": 0.55, "relaxed_force_constant_N_per_m": 186, "ligand's_intrinsic_charge_e": 0.05}], "angles_degrees": {"P–Pt–P": [120]}, "centre's_charge_e": {"intrinsic": -0.14, "Bader": -0.55}, "dipole_moment_D": 0.22, "highest_filled_level_eV": -4.67, "orbital_gap_eV": 4.17, "zero_point_energy_kJ_per_mol": 898.5, "entropy_at_298_K_J_per_mol_K": 681, "strongest_harmonic_infrared_bands_[cm⁻¹,km/mol]": [[349, 114], [673, 129], [948, 698], [3034, 268], [3126, 142]], "atoms_Å": "Pt 0.000 0.000 0.000; C -1.772 2.585 1.576; P -0.152 1.742 1.418; C 0.249 1.529 3.197; C 0.932 3.163 1.017; H -2.075 2.953 0.596; H -1.735 3.417 2.285; H -2.519 1.863 1.910; H 1.278 1.178 3.286; H 0.132 2.455 3.767; H -0.404 0.764 3.619; H 0.820 3.971 1.744; H 0.684 3.532 0.022; H 1.971 2.832 1.005; C -1.887 -1.327 -2.637; P -0.939 0.125 -2.042; C -2.150 1.449 -2.430; C 0.235 0.355 -3.428; H -2.299 -1.167 -3.637; H -2.702 -1.532 -1.943; H -1.230 -2.197 -2.648; H -2.526 1.388 -3.455; H -1.672 2.418 -2.277; H -2.989 1.377 -1.735; H 0.805 1.271 -3.269; H 0.936 -0.480 -3.446; H -0.283 0.416 -4.389; C 2.942 -1.703 0.595; P 1.117 -1.857 0.610; C 0.922 -3.414 -0.343; C 0.845 -2.508 2.302; H 3.426 -2.637 0.892; H 3.272 -1.429 -0.407; H 3.239 -0.907 1.278; H 1.215 -3.231 -1.378; H 1.522 -4.233 0.064; H -0.130 -3.703 -0.339; H 1.107 -1.735 3.025; H -0.212 -2.742 2.430; H 1.437 -3.407 2.496"}}, {"species": "Pt(PMe3)2", "name": "bis(trimethylphosphine)platinum", "formula": "C6H18P2Pt", "spin": "singlet", "starts_relaxed": {"by the learned potential": 32, "by DFT, until clearly higher": 2}, "in_PBE0-D3(BJ)": {"bonds_to_the_centre": [{"ligand": "PMe3", "count": 2, "distances_Å": {"Pt–P": 2.228}, "bond_order": 0.62, "relaxed_force_constant_N_per_m": 206, "ligand's_intrinsic_charge_e": 0.24}], "angles_degrees": {"P–Pt–P": [180]}, "centre's_charge_e": {"intrinsic": -0.49, "Bader": -0.54}, "dipole_moment_D": 0.01, "highest_filled_level_eV": -5.05, "orbital_gap_eV": 4.8, "zero_point_energy_kJ_per_mol": 600.7, "entropy_at_298_K_J_per_mol_K": 520, "strongest_harmonic_infrared_bands_[cm⁻¹,km/mol]": [[342, 109], [954, 503], [1302, 77], [3046, 128], [3139, 81]], "atoms_Å": "Pt 0.000 0.000 0.000; C 3.277 -1.058 -0.289; P 1.995 0.037 -0.991; C 2.861 1.645 -1.020; C 2.035 -0.434 -2.755; H 4.218 -0.975 -0.838; H 2.925 -2.089 -0.324; H 3.440 -0.792 0.756; H 3.827 1.569 -1.525; H 3.012 1.989 0.003; H 2.239 2.377 -1.535; H 1.646 -1.446 -2.864; H 1.389 0.239 -3.319; H 3.050 -0.388 -3.158; C -2.565 1.532 1.734; P -1.993 -0.037 0.995; C -3.419 -0.491 -0.052; C -2.182 -1.193 2.395; H -3.548 1.420 2.198; H -1.844 1.858 2.484; H -2.614 2.296 0.959; H -3.254 -1.485 -0.468; H -3.494 0.214 -0.880; H -4.352 -0.485 0.518; H -3.187 -1.145 2.820; H -1.450 -0.945 3.164; H -1.980 -2.207 2.052"}}, {"species": "PMe3", "name": "trimethylphosphine", "formula": "C3H9P", "smiles": "CP(C)C", "spin": "singlet"}], "run_times": ["search over shapes, conformers and spins, with the learned potential OrbMol-v2, 3 runs (13 to 40 atoms): 17 to 268 s each on 4 vCPUs (AMD EPYC).", "PBE0-D3(BJ) relaxations and vibrations, in the DFT code, 2 runs (27 to 40 atoms): 306 to 1,062 s each on 16 vCPUs (AMD EPYC).", "single points in four functionals, with PBE0's charges and bond orders, in the DFT code, 2 runs (27 to 40 atoms): 172 to 371 s each on 16 vCPUs (AMD EPYC).", "PBE0-D3(BJ) relaxations and vibrations, in the DFT code (13 atoms): 23 s on 4 vCPUs (AMD EPYC).", "single points in four functionals, with PBE0's charges and bond orders, in the DFT code (13 atoms): 56 s on 4 vCPUs (AMD EPYC).", "PBE0 single points without and with spin–orbit coupling, in the DFT code (40 atoms): 40 s on 16 vCPUs (AMD EPYC).", "CCSD(T) in a triple-zeta basis, and MP2 in a quadruple-zeta one, in the DFT code, 2 runs (27 to 40 atoms): 39 to 124 s each on one H200.", "PBE0 single points without and with spin–orbit coupling, in the DFT code (27 atoms): 32 s on 8 vCPUs (AMD EPYC).", "PBE0 single points without and with spin–orbit coupling, in the DFT code (13 atoms): 5 s on 4 vCPUs (AMD EPYC).", "CCSD(T) in a triple-zeta basis, and MP2 in a quadruple-zeta one, in the DFT code (13 atoms): 18 s on 16 vCPUs (AMD EPYC).", "PBE0-D3(BJ) single points of the two unrelaxed fragments, in the DFT code (27 atoms): 38 s on 16 vCPUs (AMD EPYC)."]}